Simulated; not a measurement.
{"formula": "CsInVBr6", "space_group": "P312", "property": "magnetic ground state among collinear orders", "method": {"name": "r²SCAN+U+rVV10 (U = 1 eV on V)", "program": "dft", "known_error": "On oxides and halides with a U in our tests, it told rightly whether a magnet has a net moment or is an antiferromagnet in 158 of 184, missed measured ordered moments by 0.3 μB on average, and gave an order to 10 of 11 that really have none. Its competing phases and elements may have used any of our builds. Put on one zero, their energies agreed within 0.13 meV per atom in nine of ten, but about one magnetic run in fifty ended in another state."}, "notes": ["The moments are spins alone, and a site's is that within a sphere whose radius is about 0.4 of its atom's shortest bond.", "In our tests on five chlorides and bromides, the gap in r²SCAN with a U was up to 1.5 eV too narrow.", "The nearest spins form triangles, whose three spins can't all be opposed. So a non-collinear order, which this search leaves out, may be lower."], "caution": "Some of these results are doubtful; see the notes after them.", "structure": {"cell": {"a": 6.834, "c": 8.176}, "sites": [["Cs", "1a", 0, 0, 0], ["In", "1d", "1/3", "2/3", 0.5], ["V", "1f", "2/3", "1/3", 0.5], ["Br", "6l", 0.3644, 0.0056, 0.3137]], "relaxed_in": "r²SCAN+U+rVV10 (U = 1 eV on V)", "starting_structure": "a calculated one from the Alexandria database"}, "values": {"magnetic_order": "antiferromagnetic", "kind_of_order_is_decided_in_this_method": true, "net_moment_μB_per_formula_unit": 0.0, "site_moments_μB": {"V": [2.56, -2.56]}, "list_of_orders": [{"order": "the ground state's order (spins opposed in 2/3 of the V–V pairs at 6.83 Å and none at 8.18 Å)", "energy_meV_per_magnetic_atom": -4.2}, {"order": "spins opposed in 2/3 of the V–V pairs at 6.83 Å and all at 8.18 Å", "energy_meV_per_magnetic_atom": -4.1}, {"order": "spins opposed in none of the V–V pairs at 6.83 Å and all at 8.18 Å", "energy_meV_per_magnetic_atom": 0.0}, {"order": "parallel spins", "energy_meV_per_magnetic_atom": 0}]}, "ground_state": {"method": "r²SCAN+U+rVV10", "program": "dft", "energy_above_hull_meV_per_atom": 46}, "notes_on_the_results": {"notes": ["By their coarse meshes of k-points, the list's energies can be several meV off.", "Spins are opposed in 2/3 of the V–V pairs at 6.83 Å and in none at 8.18 Å. The spins form alternating (100) layers, 5.9 Å apart. With its spins parallel, the net moment is 3.00 μB per formula unit, which counts the spin outside the spheres too.", "This is the lowest state found from five collinear starts. The list's distances and energies, per V, are from rougher runs with fewer k-points, on the structure relaxed from parallel spins. With the full k-points, and relaxed only where that promised a gain, this state lies 4.1 meV per V below parallel spins. Relaxing this order promised next to no gain, so its structure is the one to which the parallel start relaxed. The list leaves out the state without moments, which lies at +2962."]}}